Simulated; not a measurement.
{"formula": "Bi2MgMnS4Cl2", "space_group": "C2/m", "property": "relaxed structure and formation energy", "method": {"name": "r²SCAN", "program": "dft", "known_error": "On compounds other than oxides and halides in our tests, it missed measured formation enthalpies by 0.06 eV per atom and volumes by 1.6% on average. Its competing phases and elements may have used any of our builds. Put on one zero, their energies agreed within 0.13 meV per atom in nine of ten, but about one magnetic run in fifty ended in another state."}, "notes": ["A learned potential took the relaxation's first steps, and DFT finished it. No distortion of lower symmetry was looked for, except any that an order of spins or orbitals brings, so the crystal may be unstable against one.", "The values with spin–orbit coupling rest on a further run, with no atom moved and the spins started along c. All the others leave it out. In our tests on four compounds of Pb, formation energies lay 0.12 eV per atom below measured enthalpies on average without the coupling, and 0.03 below with it.", "The hull is built from a list of measured and predicted phases of these elements, in the same method. Most of those were relaxed by a learned potential and then loosely by DFT, which in a few left the potential's cell as it was.", "In our tests the cohesive energies of 22 transition metals missed by 0.4 eV per atom on average, and a compound carries its elements' errors in proportion.", "Without spin–orbit coupling, which lowers free atoms of Tl, Pb, Bi and Po, the cohesive energy is too high.", "A label such as S1 counts that element's sites, in the structure's order.", "Our list of phases has no other structure of this formula, so none was compared.", "A non-collinear magnetic order, of which none was calculated, may be lower.", "Its gap is called direct or indirect in the zone of the magnetic cell, which is twice as large as the crystal's primitive cell and folds its bands.", "Without spin–orbit coupling, the gap in r²SCAN of a compound of Pb, Bi or Po can be far wider than the real one, as it is in PbTe and Bi₂Te₃.", "With spin–orbit coupling a gap in r²SCAN is usually too narrow, so it needn't be nearer the real one than the gap without.", "r²SCAN can choose the wrong magnetic order, or give one to a crystal that really has none."], "values": {"formation_energy_eV_per_atom": -1.083, "energy_above_hull_meV_per_atom": 4, "cohesive_energy_eV_per_atom": 3.47, "band_gap_eV": 1.71, "gap_is_direct": false, "least_direct_gap_eV": 1.75, "density_g_per_cm3": 5.06, "volume_Å3_per_atom": 22.87, "magnetic_order": "antiferromagnetic", "kind_of_order_is_decided_in_this_method": true, "net_moment_μB_per_formula_unit": 0.0, "formation_energy_with_spin_orbit_eV_per_atom": -1.022, "band_gap_with_spin_orbit_eV": 1.16, "dimensions_of_bonding": 3, "is_polar": false, "nearest_neighbours_Å": {"Mn–S": 2.5, "Mg–Cl": 2.57, "Mg–S": 2.57, "Bi–S": 2.61}, "neighbours": {"Bi": "5 S (1 at 2.61, 2 at 2.68 and 2 at 3.00 Å)", "Mg": "2 S at 2.57 Å and 4 Cl at 2.57 Å [MgS₂Cl₄ octahedron, angles 82 to 98°]", "Mn": "6 S (2 at 2.50 and 4 at 2.63 Å) [MnS₆ octahedron, angles 85 to 95°]", "S1": "1 Mn at 2.50 Å, 1 Mg at 2.57 Å and 2 Bi at 2.68 Å", "S2": "3 Bi (1 at 2.61 and 2 at 3.00 Å) and 2 Mn at 2.63 Å", "Cl": "2 Mg at 2.57 Å (98° apart)"}, "shortest_distances_of_other_pairs_Å": {"Bi–Mn": 3.85, "Bi–Bi": 3.87, "Mg–Mg": 3.87, "Mn–Mn": 3.87}, "lowest_mixture_of_other_formulas": [{"formula": "Bi2S3", "space_group": "Pnma", "share_of_atoms": 0.5, "formation_energy_eV_per_atom": -0.427, "structure_is_from": "the Materials Project"}, {"formula": "MgCl2", "space_group": "R-3m", "share_of_atoms": 0.3, "formation_energy_eV_per_atom": -2.164, "structure_is_from": "the Materials Project"}, {"formula": "MnS", "space_group": "F-43m", "share_of_atoms": 0.2, "formation_energy_eV_per_atom": -1.12, "structure_is_from": "the Materials Project"}], "energy_above_that_mixture_meV_per_atom": 4}, "structure": {"cell": {"a": 12.51, "b": 3.866, "c": 9.458, "beta": 89.98}, "sites": [["Bi", "4i", 0.2819, 0, 0.7017], ["Mg", "2a", 0, 0, 0], ["Mn", "2c", 0, 0, 0.5], ["S", "4i", 0.0732, 0, 0.2537], ["S", "4i", 0.363, 0, 0.4479], ["Cl", "4i", 0.3728, 0, 0.061]], "relaxed_in": "r²SCAN", "before_relaxation": {"source": "a calculated one from the Open Quantum Materials Database", "space_group": "C2/m", "cell": {"a": 12.533, "b": 3.871, "c": 9.443, "beta": 90.08}, "sites": [["Bi", "4i", 0.2816, 0, 0.7025], ["Mg", "2a", 0, 0, 0], ["Mn", "2c", 0, 0, 0.5], ["S", "4i", 0.0714, 0, 0.255], ["S", "4i", 0.3638, 0, 0.4468], ["Cl", "4i", 0.3724, 0, 0.0599]]}}, "notes_on_the_results": {"notes": ["Through its 5 S, Bi shares edges with 4 Bi and 3 Mn, and corners with 2 Mg and 2 Mn. Through its 2 S and 4 Cl, Mg shares edges with 2 Mg, and corners with 4 Bi and 2 Mn. Through its 6 S, Mn shares edges with 6 Bi and 2 Mn, and corners with 4 Bi and 2 Mg.", "The formation energy is relative to rhombohedral Bi, hcp Mg, antiferromagnetic δ-Mn (lower in r²SCAN than its usual form), orthorhombic S₈ and Cl₂ molecules.", "The MnS in the mixture lies 45 meV per atom below its usual form, which is in space group Fm-3m (COD 9008675)."]}, "run_times": {"relaxation_and_ground_state": ["The learned potential PET-OMat, first guess at the structure, which DFT may not use (10 atoms): 10 s on 4 vCPUs (AMD EPYC).", "r²SCAN single point, 8 runs (spin-polarised): from 9 s (10 atoms, 30 k-points, light settings) to 20 s (20 atoms, 20 k-points, light settings) on 4 vCPUs (Intel Xeon), summing to 1.8 min.", "r²SCAN single point, 2 runs (20 atoms, spin-polarised, light settings): 6 s (18 k-points) and 9 s (24 k-points) on 16 vCPUs (Intel Xeon).", "r²SCAN relaxation, 5 runs (spin-polarised): from 8 s (10 atoms, 40 k-points, 4 steps) to 31 s (20 atoms, 96 k-points, 7 steps) on 16 vCPUs, summing to 79 s.", "r²SCAN single point with band energies, 4 runs (20 atoms, spin-polarised): from 16 s (18 k-points, bands at 13 k-points) to 46 s (96 k-points, bands at 52 k-points) on 16 vCPUs (Intel Xeon), summing to 2.1 min.", "r²SCAN+SOC single point with band energies, 2 runs (20 atoms, 18 k-points): 17 s (with a search for the band edges over many further k-points) and 47 s (bands at 13 k-points) on 16 vCPUs.", "Together these used 84 vCPU-minutes."]}}